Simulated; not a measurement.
{"formula": "FrSr2IO6", "space_group": "R3", "property": "relaxed structure and formation energy", "method": {"name": "r²SCAN", "program": "dft", "known_error": "On oxides and halides in our tests, it missed measured formation enthalpies by 0.07 eV per atom and volumes by 1% on average."}, "notes": ["A learned potential took the relaxation's first steps, and DFT finished it. No distortion of lower symmetry was looked for, except any that an order of spins or orbitals brings, so the crystal may be unstable against one.", "The values with spin–orbit coupling rest on a further run, with no atom moved. All the others leave it out.", "The hull is built from a list of measured and predicted phases of these elements, in the same method. Most of those were relaxed by a learned potential and then loosely by DFT, which in a few left the potential's cell as it was.", "A label such as Sr1 counts that element's sites, in the structure's order.", "Our list of phases has no other structure of this formula, so none was compared.", "Nearly all the compounds of Fr from which the hull is built are copies of like elements' compounds, so a missing competing phase is likelier than usual.", "Francium has no stable isotope, so this crystal is radioactive.", "The gap in r²SCAN is typically 20 to 30% too narrow, by our tests."], "structure": {"cell": {"a": 6.122, "c": 16.864}, "sites": [["Fr", "3a", 0, 0, 0], ["Sr", "3a", 0, 0, 0.2154], ["Sr", "3a", 0, 0, 0.7463], ["I", "3a", 0, 0, 0.5497], ["O", "9b", 0.0533, 0.2819, 0.4886], ["O", "9b", 0.1423, 0.7511, 0.2858]], "relaxed_in": "r²SCAN", "before_relaxation": {"source": "a guess, made by putting other elements into another crystal's structure, with its cell estimated from like compounds, by learned potentials and a fit to DFT's volumes", "space_group": "R3", "cell": {"a": 6.171, "c": 16.789}, "sites": [["Fr", "3a", 0, 0, 0], ["Sr", "3a", 0, 0, 0.218], ["Sr", "3a", 0, 0, 0.7496], ["I", "3a", 0, 0, 0.5535], ["O", "9b", 0.0491, 0.2829, 0.4915], ["O", "9b", 0.1386, 0.7494, 0.291]]}}, "values": {"formation_energy_eV_per_atom": -1.794, "energy_above_hull_meV_per_atom": 76, "band_gap_eV": 3.12, "gap_is_direct": true, "least_direct_gap_eV": 3.12, "density_g_per_cm3": 5.65, "volume_Å3_per_atom": 18.25, "magnetic_order": "none", "formation_energy_with_spin_orbit_eV_per_atom": -1.786, "band_gap_with_spin_orbit_eV": 3.11, "least_direct_gap_with_spin_orbit_eV": 3.13, "dimensions_of_bonding": 3, "is_polar": true, "nearest_neighbours_Å": {"I–O": 1.89, "Sr–O": 2.41, "Fr–O": 2.87}, "neighbours": {"Fr": "12 O (3 at 2.87 and 9 at 3.49 to 3.67 Å) and 1 Sr at 3.63 Å", "Sr1": "6 O (3 at 2.41 and 3 at 2.73 Å)", "Sr2": "6 O (3 at 2.47 and 3 at 2.62 Å)", "I": "6 O (3 at 1.89 and 3 at 1.90 Å) [IO₆ octahedron, angles 86 to 95°]", "O1": "1 I at 1.89 Å, 2 Sr at 2.47 and 2.73 Å and 2 Fr at 3.65 and 3.67 Å", "O2": "1 I at 1.90 Å, 2 Sr at 2.41 and 2.62 Å and 2 Fr at 2.87 and 3.49 Å"}, "shortest_distances_of_other_pairs_Å": {"Fr–I": 4.05}, "lowest_mixture_of_other_formulas": [{"formula": "Sr5I2O12", "space_group": "Pnma", "share_of_atoms": 0.633, "formation_energy_eV_per_atom": -2.079, "structure_is_by_analogy": true}, {"formula": "Fr3IO5", "space_group": "Cmcm", "share_of_atoms": 0.3, "formation_energy_eV_per_atom": -1.183, "structure_is_by_analogy": true}, {"formula": "SrO", "space_group": "Fm-3m", "share_of_atoms": 0.067, "formation_energy_eV_per_atom": -2.976, "structure_is_from": "the Materials Project"}], "energy_above_that_mixture_meV_per_atom": 76}, "notes_on_the_results": {"notes": ["Through its 6 O, Sr1 shares edges with 3 I, and corners with 6 Sr (Sr–O–Sr 108 to 150°). Through its 6 O, Sr2 shares a face with 1 I, and corners with 6 Sr (Sr–O–Sr 108 to 150°) and 3 I. Through its 6 O, I shares a face with 1 Sr, edges with 3 Sr, and corners with 3 Sr. That count leaves out Fr.", "The formation energy is relative to bcc Fr (a calculated form, as the solid has never been made), fcc Sr (ferromagnetic in r²SCAN, unlike the real metal; the moments lower that metal by about 8 meV per Sr atom), solid I₂ and O₂ molecules.", "The relaxed crystal is itself among the listed phases, one built by analogy with a form of CsSr₂IO₆.", "No moments survive from a start with parallel spins.", "The band gap is direct, at Γ. The valence bands are as high at the zone-boundary point k = (0, 0, 1.5), to within 0.01 eV. Here k is in the reciprocal axes of the conventional cell."]}, "run_times": {"relaxation_and_ground_state": ["The learned potential PET-MAD, first guess at the structure, which DFT may not use (10 atoms): 15 s on 4 vCPUs (Intel Xeon).", "r²SCAN single point, 3 runs (10 atoms): from 6 s (50 k-points) to 24 s (6×6×6 k-mesh) on 4 vCPUs, summing to 50 s.", "r²SCAN relaxation (10 atoms, 4×4×4 k-mesh, 10 steps): 1.9 min on 4 vCPUs (Intel Xeon).", "r²SCAN single point with band energies, 2 runs (10 atoms, 4×4×4 k-mesh): 9 s (bands at 14 k-points) and 18 s (bands at 80 k-points) on 4 vCPUs (AMD EPYC).", "r²SCAN+SOC single point with band energies (10 atoms, 50 k-points, bands at 9 k-points): 16 s on 16 vCPUs (Intel Xeon).", "Together these used 18 vCPU-minutes."]}}